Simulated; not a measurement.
{"formula": "Li2Cr2SnO6", "space_group": "Cmce", "property": "Mössbauer parameters", "of": {"nucleus": "119Sn"}, "method": {"name": "r²SCAN", "program": "dft", "known_error": "In our tests its isomer shifts missed 27 measured ones by 0.12 mm/s on average, and its splittings were typically a quarter off, and too large for tin(II)."}, "notes": ["The parameters are for atoms at rest. Velocities are for the γ ray of 23.87 keV. They are calculated without the U, on the structure and in the magnetic order that r²SCAN+U gave. The splitting has the sign of eQVzz, for the excited level's tabulated quadrupole moment Q of −132 mb (Stone, IAEA, INDC(NDS)-0833, 2021).", "The hyperfine field rests on the calculated magnetic order, leaves out its orbital and dipolar parts, and isn't given as a value. At Sb in Pd₂MnSb it was 15% too large (Phys. Rev. C 13, OSTI 7362589).", "The isomer shift is against CaSnO₃ or SnO₂, from the density at the nucleus by a straight line that is fitted to the measured shifts of 27 sites. How well it ranks similar crystals hasn't been tested.", "Spin–orbit coupling is left out, which can move the gradients at and beside Sn. In our tests it moved some heavy elements' by next to nothing, and Bi's in Bi₂Se₃ by over half.", "The gradients are those of the magnetic state, whose order, uneven filling of the orbitals or slight distortion can give a site a gradient or an asymmetry that the structure's symmetry forbids.", "The remaining notes are on the crystal's structure and ground state.", "In our tests on oxides, the gap in r²SCAN with a U missed measured ones by 0.5 eV on average, and was about as often too wide as too narrow.", "r²SCAN+U can choose the wrong magnetic order, or give one to a crystal that really has none."], "structure": {"cell": {"a": 9.081, "b": 5.18, "c": 10.059}, "sites": [["Li", "8e", 0.25, 0.0995, 0.25], ["Cr", "8d", 0.3363, 0, 0], ["Sn", "4a", 0, 0, 0], ["O", "8f", 0, 0.1605, 0.5999], ["O", "16g", 0.1757, 0.1675, 0.893]], "relaxed_in": "r²SCAN+U (U = 1 eV on Cr)", "starting_structure": "a calculated one from the Alexandria database"}, "values": {"sites": {"Sn": {"isomer_shift_mm_per_s": 0.37, "quadrupole_splitting_mm_per_s": 1.07, "Vzz_1e21_V_per_m2": -11.9, "asymmetry": 0.76, "Vzz_axis": "towards a neighbouring O", "contact_hyperfine_field_T": null}}}, "ground_state": {"method": "r²SCAN+U", "program": "dft", "energy_above_hull_meV_per_atom": 106, "magnetic_order": "antiferromagnetic"}, "notes_on_the_results": {"notes": ["At Sn the calculation gives a contact hyperfine field of zero.", "By Löwdin's projections, Sn's valence shell holds 0.87 s and 1.50 p electrons, of which the p orbital along the axis of Vzz holds 0.51 electrons, and the two across it 0.49 each on average. These counts move charge from anions to cations, so they compare only between sites with like neighbours, and to about 0.03 electron. In our tests an imbalance of under 0.2 electron followed the gradient poorly. In a few test crystals an s electron was worth about +3.6 mm/s of shift, and a p electron −0.4."]}, "run_times": {"this_property": ["r²SCAN single point, 2 runs (44 atoms, spin-polarised): 9 s (24 k-points) and 52 s (84 k-points) on 16 vCPUs.", "r²SCAN single point with electric field gradients (44 atoms, 84 k-points, spin-polarised): 33 s on 16 vCPUs (AMD EPYC).", "r²SCAN single point (44 atoms, 84 k-points, spin-polarised): 40 s on 16 vCPUs (AMD EPYC).", "Together these used 36 vCPU-minutes."]}}